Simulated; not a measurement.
{"formula": "Ba2MgPt4Ga3", "space_group": "P-4m2", "property": "plasma frequency and Fermi velocity", "method": {"name": "r²SCAN", "program": "The DFT code and BoltzTraP2 26.3.1", "known_error": "In our tests on 28 metals, its plasma frequencies missed the measured ones by 13% in the median and were mostly too high, most of all in the magnets Fe and FeSn, at 1.7 and 2.6 times the measured."}, "notes": ["BoltzTraP2 interpolated the bands from 105 irreducible k-points. The sums over the Fermi surface are at 300 K, without spin–orbit coupling. The plasma frequency is Drude's, unscreened. All electrons are taken to have one mean free path λ, which isn't calculated. Correlations that make electrons heavier are left out."], "values": {"plasma_frequency_eV": 4.47, "rms_fermi_velocity_1e5_m_per_s": 6.03, "resistivity_times_mean_free_path_1e-16_ohm_m2": 15.5, "lowest_plasma_frequency_eV": 3.59, "highest_plasma_frequency_eV": 4.86, "resistivity_times_mean_free_path_along_best_axis_1e-16_ohm_m2": 12.9, "resistivity_times_mean_free_path_along_worst_axis_1e-16_ohm_m2": 26.0}, "structure": {"cell": {"a": 4.465, "c": 10.692}, "sites": [["Ba", "2g", 0, 0.5, 0.2568], ["Mg", "1a", 0, 0, 0], ["Pt", "1c", 0.5, 0.5, 0.5], ["Pt", "1d", 0, 0, 0.5], ["Pt", "2g", 0, 0.5, 0.8649], ["Ga", "1b", 0.5, 0.5, 0], ["Ga", "2g", 0, 0.5, 0.6166]], "relaxed_in": "r²SCAN", "starting_structure": "a calculated one from the Alexandria database"}, "ground_state": {"method": "r²SCAN", "program": "dft", "energy_above_hull_meV_per_atom": 53, "magnetic_order": "none"}, "notes_on_the_results": {"notes": ["The plasma frequency is 4.86 eV in the ab plane and 3.59 along c, with a root mean square of 4.47. On their own k-mesh, these sums have 0.45 states per eV and atom at the Fermi level.", "The resistivity times λ is 12.9 × 10⁻¹⁶ Ω m² in the ab plane and 26.0 along c, with a harmonic mean of 15.5."]}, "run_times": {"this_property": ["r²SCAN single point with band energies (10 atoms, 200 k-points, bands at 50 k-points): 36 s on 4 vCPUs (AMD EPYC).", "r²SCAN single point with band energies, 2 runs (10 atoms, 200 k-points): 17 s (bands at 105 k-points) and 36 s (bands at 320 k-points) on 16 vCPUs (AMD EPYC).", "BoltzTraP2, band interpolation and Boltzmann transport, 2 runs (10 atoms, 9 bands): 6 s (50 irreducible k-points) and 6 s (105 irreducible k-points) on 4 vCPUs (AMD EPYC).", "Together these used 17 vCPU-minutes."]}}